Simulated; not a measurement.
{"formula": "TiRh6Ge", "space_group": "P4/mmm", "property": "plasma frequency and Fermi velocity", "method": {"name": "r²SCAN", "program": "The DFT code and BoltzTraP2 26.3.1", "known_error": "In our tests on 28 metals, its plasma frequencies missed the measured ones by 13% in the median and were mostly too high, most of all in the magnets Fe and FeSn, at 1.7 and 2.6 times the measured."}, "notes": ["BoltzTraP2 interpolated the bands from 2873 irreducible k-points. The sums over the Fermi surface are at 300 K, without spin–orbit coupling. The plasma frequency is Drude's, unscreened. All electrons are taken to have one mean free path λ, which isn't calculated. Correlations that make electrons heavier are left out."], "structure": {"cell": {"a": 5.406, "c": 3.8}, "sites": [["Ti", "1a", 0, 0, 0], ["Rh", "2f", 0, 0.5, 0], ["Rh", "4k", 0.251, 0.251, 0.5], ["Ge", "1c", 0.5, 0.5, 0]], "relaxed_in": "r²SCAN", "starting_structure": "a calculated one from the Alexandria database"}, "values": {"plasma_frequency_eV": 4.35, "rms_fermi_velocity_1e5_m_per_s": 4.37, "resistivity_times_mean_free_path_1e-16_ohm_m2": 12.5, "lowest_plasma_frequency_eV": 4.17, "highest_plasma_frequency_eV": 4.67, "resistivity_times_mean_free_path_along_best_axis_1e-16_ohm_m2": 11.0, "resistivity_times_mean_free_path_along_worst_axis_1e-16_ohm_m2": 13.4}, "ground_state": {"method": "r²SCAN", "program": "dft", "energy_above_hull_meV_per_atom": 42, "magnetic_order": "none"}, "notes_on_the_results": {"notes": ["The plasma frequency is 4.17 eV in the ab plane and 4.67 along c, with a root mean square of 4.35. On their own k-mesh, these sums have 0.53 states per eV and atom at the Fermi level.", "The resistivity times λ is 13.4 × 10⁻¹⁶ Ω m² in the ab plane and 11.0 along c, with a harmonic mean of 12.5."]}, "run_times": {"this_property": ["r²SCAN single point with band energies, 2 runs (8 atoms, 384 k-points): 14 s (bands at 80 k-points) and 15 s (bands at 180 k-points) on 4 vCPUs (AMD EPYC).", "r²SCAN single point with band energies, 9 runs (8 atoms, 384 k-points): from 10 s (bands at 441 k-points) to 17 s (bands at 1,125 k-points) on 16 vCPUs (AMD EPYC), summing to 1.9 min.", "BoltzTraP2, band interpolation and Boltzmann transport, 5 runs (8 atoms): from 5 s (8 bands, 80 irreducible k-points) to 70 s (8 bands, 2,873 irreducible k-points) on 4 vCPUs (Intel Xeon), summing to 97 s.", "Together these used 39 vCPU-minutes."]}}